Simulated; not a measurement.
{"formula": "AlPSe3S", "space_group": "P1", "property": "surface energy and band edges", "of": {"face": "(1 -1 1)", "terminations": ["half a plane of Se, with AlP at 2.15 Å beneath it as cut", "half a plane of Se, with S at 0.08 Å beneath it as cut"]}, "method": {"name": "r²SCAN+rVV10 on a slab, with HSE06 for the band edges that are marked so", "program": "dft", "known_error": "In our tests on ten faces, ionisation energies were on average 0.4 eV off in HSE06 and 0.8 in r²SCAN, and up to 1.1 and 1.7 too low (MgO), and seven faces' affinities 0.3 and 0.4 eV off on average, and up to 0.9 and 1.2; the surface energy is untested."}, "notes": ["The band edges are the crystal's own, and leave out the face's states in the gap, which either side may hold.", "The cut leaves half of one plane on each side, and a face that ends in a whole plane can have very different values.", "The cut breaks 2.0 Al–S (2.28 Å) and 2.0 Al–Se (2.40 Å) bonds per nm², for the two new faces together.", "The slab's two sides differ, so its energy and stress are their means, and any pair of numbers is in the order of the terminations.", "The slab is bare and stoichiometric. A learned potential (PET-OMat) chose its cut and starting positions, from which r²SCAN+rVV10 relaxed it, with its middle held. A reconstruction may have been missed.", "The remaining notes are on the crystal's structure and ground state.", "The gap in r²SCAN+rVV10 is typically 20 to 30% too narrow, by our tests."], "caution": "Some of these results are doubtful; see the notes after them.", "structure": {"cell": {"a": 5.7, "b": 5.774, "c": 6.051, "alpha": 61.62, "beta": 62.75, "gamma": 89.98}, "sites": [["Al", "1a", 0, 0, 0], ["P", "1a", 0.7588, 0.2481, 0.5092], ["Se", "1a", 0.1212, 0.1493, 0.2516], ["Se", "1a", 0.4078, 0.8826, 0.7619], ["Se", "1a", 0.6384, 0.5944, 0.2527], ["S", "1a", 0.8559, 0.345, 0.7494]], "relaxed_in": "r²SCAN+rVV10", "starting_structure": "a calculated one from the Open Quantum Materials Database", "slab": {"atoms": 42, "thickness_A": 21.1, "surface_cell": {"a": 6.12, "b": 8.11, "gamma": 89.9}}}, "values": {"mean_surface_energy_J_per_m2": 0.57, "ionisation_energy_eV": [7.13, 6.91], "electron_affinity_eV": [5.42, 5.21], "ionisation_energy_hse06_eV": [7.53, 7.31], "electron_affinity_hse06_eV": [5.21, 4.98], "filled_surface_states_above_valence_top_eV": 0.74, "mean_tensile_surface_stress_averaged_over_directions_N_per_m": 0.0, "outer_atoms_move_out_from_slab_middle_A": [{"Se": -0.02}, {"Se": -0.14}]}, "ground_state": {"method": "r²SCAN+rVV10", "program": "dft", "energy_above_hull_meV_per_atom": 10, "magnetic_order": "none"}, "notes_on_the_results": {"notes": ["Relaxing moves Al atoms by up to 1.5 Å, so the values are of a face that has rearranged, and may no longer end as it was cut.", "Another cut of this face, which the learned potential puts about as low or lower, wasn't calculated to the end or failed a check."]}, "run_times": {"this_property": ["The learned potential PET-OMat, first guess at the structure, which DFT may not use (6 atoms): 9 s on 4 vCPUs (Intel Xeon).", "The learned potential PET-OMat, screening and relaxations of candidate slabs, 6 runs (at most 128 atoms): from 61 s (1 face) to 2.6 min (12 faces) on 16 vCPUs, summing to 9.4 min.", "r²SCAN+rVV10 single point, 39 runs: from 6 s (12 atoms, 64 k-points) to 4.8 min (84 atoms, 36 k-points, cell with vacuum) on 16 vCPUs, summing to 38 min.", "r²SCAN+rVV10 single point, 7 runs: from 10 s (6 atoms, 96 k-points) to 16 s (12 atoms, 54 k-points) on 4 vCPUs (AMD EPYC), summing to 80 s.", "r²SCAN+rVV10 relaxation in a fixed cell, 6 runs (cell with vacuum): from 26 s (30 atoms, 6 k-points, 8 steps) to 64 s (48 atoms, 4 k-points, 8 steps) on 16 vCPUs (AMD EPYC), summing to 4.3 min.", "r²SCAN+rVV10 single point with band energies, 3 runs (cell with vacuum): from 68 s (42 atoms, 12 k-points, bands at 22 k-points) to 2.2 min (72 atoms, 9 k-points, bands at 20 k-points) on 16 vCPUs (AMD EPYC), summing to 4.7 min.", "r²SCAN+rVV10 single point with band energies, 2 runs (6 atoms, bands at 1 k-point): 8 s (48 k-points) and 10 s (4×4×4 k-mesh) on 4 vCPUs (AMD EPYC).", "HSE06 single point with band energies (6 atoms, 4×4×4 k-mesh, bands at 2 k-points): 15 s on 16 vCPUs (AMD EPYC).", "HSE06 single point, 3 runs (cell with vacuum): from 44 s (30 atoms, 4 k-points) to 87 s (48 atoms, 4 k-points) on 16 vCPUs (AMD EPYC), summing to 3.3 min.", "Together these used 16 vCPU-hours.", "These runs were for 12 cuts of its faces together."]}}